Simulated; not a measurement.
{"formula": "La2MgZnTe5", "space_group": "Cmc2_1", "property": "point defect", "of": {"defect": "Ca on La's site", "site": ["La", "4a", 0, 0.1132, 0]}, "method": {"name": "HSE06 supercell at one k-point, with the atoms held where r²SCAN+rVV10 left them after a search in PBEsol, and corrected for its size", "program": "VASP 6.6.1, with our DFT code for the band gap and the permittivities, and pydefect 0.10.1 for the correction"}, "notes": ["Only the nearest neighbours are listed, so longer bonds may be left out.", "The remaining notes are on the crystal's structure and ground state.", "Without spin–orbit coupling, a narrow gap in r²SCAN+rVV10 of a compound of Sb, Te, Hg or Tl can be too wide as well as too narrow.", "With spin–orbit coupling a gap in r²SCAN+rVV10 is usually too narrow, so it needn't be nearer the real one than the gap without."], "caution": "Some of these results are doubtful; see the notes after them.", "values": {"host_band_gap_eV": 1.37, "stable_charges": [0, -1], "transition_levels": [{"charges": "0/-1", "above_valence_band_eV": null, "below_conduction_band_eV": null}]}, "structure": {"cell": {"a": 4.366, "b": 19.011, "c": 12.95}, "sites": [["La", "4a", 0, 0.1132, 0], ["La", "4a", 0, 0.1307, 0.3839], ["Mg", "4a", 0, 0.2025, 0.6738], ["Zn", "4a", 0, 0.4367, 0.2318], ["Te", "4a", 0, 0.0468, 0.6246], ["Te", "4a", 0, 0.2861, 0.0231], ["Te", "4a", 0, 0.3103, 0.3335], ["Te", "4a", 0, 0.3544, 0.688], ["Te", "4a", 0, 0.4977, 0.9078]], "relaxed_in": "r²SCAN+rVV10", "starting_structure": "a calculated one from the Alexandria database"}, "ground_state": {"method": "r²SCAN+rVV10", "program": "our DFT code", "energy_above_hull_meV_per_atom": 21, "magnetic_order": "none"}, "notes_on_the_results": {"notes": ["Charges from +1 to −1 were calculated, in a supercell of 54 atoms whose images lie 11.5 Å apart. There, at one mean-value k-point, away from Γ, VASP relaxed nine defect structures with PBEsol, and then, with r²SCAN+rVV10, the best at each charge that the defect held. A relaxation stops, often at its first step in the second functional, once it is predicted to gain under 4 meV more in the first or 8 meV in the second, and that gain is counted. One that runs out of steps may have up to 50 meV left. The size correction (after Kumagai and Oba) uses a static permittivity of 19 to 20 by axis. Of two sites it is on the one that is lowest at a charge of −1, by 0.02 eV in PBEsol. Its other charges were started only there, and on another site its levels may differ.", "VASP then ran HSE06 on two of the defect's structures and on the perfect cell, with the atoms held. Those are the states that were stable in r²SCAN or might become so, and the hybrid hasn't tested any other charge. The valence-band top is the perfect cell's highest level, moved by r²SCAN's step from its k-point to the true top, and the gap of 1.4 eV is HSE06's by our DFT code. These values leave out spin–orbit coupling, which narrows the ground state's gap by 0.20 eV.", "A carrier is widely spread in the hybrid. In so small a cell its exchange with itself and the size correction then make its level too deep, so that isn't settled. In our tests such acceptors came out 0.15 to 0.35 eV deeper than measured.", "As the Fermi level rises through the gap, the defect's charge goes from 0 to −1. (0/−1) isn't settled, and came out 0.03 eV above the valence-band top and 1.34 eV below the conduction-band bottom. No positive state was found to be stable in the gap.", "Counting from the valence-band top, the study from r²SCAN+rVV10's energies, in the same gap, has (0/−1) shallow, about 0.019 eV from the valence-band top by a hydrogen-like model.", "At a charge of −1, it has 8 Te at 3.25 to 3.47 Å, where La had 8 Te at 3.30 to 3.44 Å. At a charge of 0, with one unpaired electron, it has 8 Te at 3.29 to 3.47 Å, where La had 8 Te at 3.30 to 3.44 Å.", "At a charge of 0 a carrier has a wide orbital, which in so small a cell gains up to 0.08 eV too much by exchange with itself, so it may be bound that much less.", "Much of the conduction-band bottom lies on La, whose 4f levels r²SCAN+rVV10 misplaces, so the defect's levels are less sure than usual."], "on_the_method": {"known_error": "Only two deep acceptors' levels were checked, which were 0.06 and 0.13 eV deeper than measured."}}, "run_times": {"this_property": ["Our DFT code, r²SCAN single point, 2 runs (18 atoms): 21 s (20 k-points) and 51 s (80 k-points) on 4 vCPUs (AMD EPYC).", "Our DFT code, r²SCAN single point with band energies (18 atoms, 20 k-points, bands at 48 k-points): 22 s on 16 vCPUs (AMD EPYC).", "Our DFT code, r²SCAN single point with band energies, 2 runs (18 atoms): 28 s (60 k-points, bands at 4 k-points) and 34 s (20 k-points, bands at 16 k-points) on 4 vCPUs (AMD EPYC).", "Our DFT code, HSE06 single point with band energies (18 atoms, 48 k-points, bands at 1 k-point): 13 min on 32 vCPUs (AMD EPYC).", "Our DFT code, r²SCAN DFPT Γ-point phonons, permittivity and Born charges with their ground state (18 atoms, 81 k-points, further k-points of its own for the field's response): 5.0 min on 16 vCPUs (AMD EPYC).", "pydefect, finite-size charge corrections, 9 runs: 2 to 3 s each on 4 vCPUs, summing to 19 s.", "Its runs, timed or not, include those on the perfect crystal, and the semilocal search for the defect's structures."]}}